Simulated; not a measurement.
{"formula": "V2O3F", "space_group": "Cmcm", "property": "altermagnetism and spin splitting", "method": {"name": "r²SCAN+U (U = 1 eV on V)", "program": "dft", "known_error": "Its classing of a given order agreed with a second analysis for all 137 antiferromagnets in our tests, so it is as sure as the calculated order and structure."}, "notes": ["These values belong to the calculated collinear order, which may well not be the real one, and another order would have others.", "In the calculated order, spins are opposed in all of the V1–V1 pairs at 2.88 Å and in none of the V2–V2 pairs at 3.02 Å. An element's sites are numbered as they come in the structure. The real crystal's pattern can be another.", "The remaining notes are on the crystal's structure and ground state.", "In our tests on oxides, the gap in r²SCAN with a U missed measured ones by 0.5 eV on average, and was about as often too wide as too narrow.", "r²SCAN+U can choose the wrong magnetic order, or give one to a crystal that really has none."], "caution": "The crystal's structure or ground state is in some doubt; see the notes after the results.", "structure": {"cell": {"a": 6.281, "b": 7.183, "c": 5.753}, "sites": [["V", "4a", 0, 0, 0], ["V", "4c", 0, 0.435, 0.25], ["O", "4c", 0, 0.1946, 0.25], ["O", "8e", 0.3087, 0, 0], ["F", "4c", 0, 0.8103, 0.25]], "relaxed_in": "r²SCAN+U (U = 1 eV on V)", "starting_structure": "a calculated one from the Materials Project"}, "values": {"is_altermagnet": false, "largest_spin_moment_within_a_sphere_μB": 1.45, "best_other_order_less_best_altermagnet_meV_per_magnetic_atom": -25}, "ground_state": {"method": "r²SCAN+U", "program": "dft", "energy_above_hull_meV_per_atom": 0, "magnetic_order": "antiferromagnetic"}, "notes_on_the_results": {"notes": ["It isn't an altermagnet, since a translation takes one spin's atoms to the other's, which makes the two spins' bands the same at every k-point. Of the orders that were searched, the best altermagnet lies 25 meV per V higher. That compares the best order of each sort on the structure and k-points of the search's rougher runs, and so leaves out what each gains by relaxing.", "The remaining notes are on the crystal's structure and ground state.", "In its magnetic order, a distortion shifts atoms by up to 0.01 Å, which is averaged out in the structure that is given."]}}